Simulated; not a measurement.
{"formula": "ZnSe", "space_group": "R3m", "property": "surface energy and band edges", "of": {"face": "(1 1 -2 6)", "terminations": ["half a plane of Se, with half a plane of Zn at 0.16 Å, half a plane of Se at 0.65 Å, half a plane of Zn at 0.82 Å, half a plane of Se at 1.31 Å, half a plane of Zn at 1.47 Å and Se at 1.96 Å beneath it as cut", "half a plane of Zn, with half a plane of Se at 0.16 Å, half a plane of Zn at 0.65 Å, half a plane of Se at 0.82 Å, half a plane of Zn at 1.31 Å, half a plane of Se at 1.47 Å and Zn at 1.96 Å beneath it as cut"]}, "method": {"name": "r²SCAN on a slab", "program": "dft"}, "notes": ["The cut isn't flat, but goes round some atoms.", "The cut breaks 10.1 Zn–Se (2.45 to 2.46 Å) bonds per nm², for the two new faces together.", "The slab's two sides differ, so its energy and stress are their means, and any pair of numbers is in the order of the terminations.", "The slab is bare and stoichiometric. A learned potential (PET-OMat) chose its cut.", "The remaining notes are on the crystal's structure and ground state.", "The gap in r²SCAN is typically 20 to 30% too narrow, by our tests."], "caution": "Some of these results are doubtful; see the notes after them.", "structure": {"cell": {"a": 4.004, "c": 58.965}, "sites": [["Zn", "3a", 0, 0, 0], ["Zn", "3a", 0, 0, 0.1112], ["Zn", "3a", 0, 0, 0.2224], ["Zn", "3a", 0, 0, 0.3889], ["Zn", "3a", 0, 0, 0.6112], ["Zn", "3a", 0, 0, 0.8334], ["Se", "3a", 0, 0, 0.0416], ["Se", "3a", 0, 0, 0.1528], ["Se", "3a", 0, 0, 0.264], ["Se", "3a", 0, 0, 0.4306], ["Se", "3a", 0, 0, 0.6528], ["Se", "3a", 0, 0, 0.8751]], "relaxed_in": "r²SCAN", "starting_structure": "a calculated one from the Alexandria database", "slab": {"atoms": 108, "thickness_A": 17.7, "surface_cell": {"a": 6.94, "b": 20.19, "gamma": 83.4}}}, "values": {"mean_surface_energy_J_per_m2": null, "ionisation_energy_eV": null, "electron_affinity_eV": null}, "ground_state": {"method": "r²SCAN", "program": "dft", "energy_above_hull_meV_per_atom": 0, "magnetic_order": "none"}, "notes_on_the_results": {"notes": ["As cut, the slab has an electric field inside, from a polar cut or from charge that passes between its sides, and it wasn't relaxed. Another termination of this face needn't have one. Such a field tilts a slab's levels, and makes its energy depend on its thickness. So its figures are unreliable, and none is given as a value."], "on_the_method": {"known_error": "None applies, since it gives no value."}}, "run_times": {"this_property": ["The learned potential PET-OMat, first guess at the structure, which DFT may not use (12 atoms): 9 s on 4 vCPUs (AMD EPYC).", "The learned potential PET-OMat, screening and relaxations of candidate slabs, 5 runs (at most 128 atoms): from 52 s (1 face) to 6.6 min (16 faces) on 16 vCPUs, summing to 12 min.", "r²SCAN relaxation in a fixed cell, 2 runs (3 k-points, cell with vacuum, 4 steps): 60 s (72 atoms) and 90 s (108 atoms) on 16 vCPUs (AMD EPYC).", "r²SCAN single point, 23 runs: from 16 s (24 atoms, 42 k-points) to 16 min (108 atoms, 24 k-points, cell with vacuum) on 16 vCPUs (AMD EPYC), summing to 1.8 h.", "r²SCAN single point, 5 runs (12 atoms): from 16 s (39 k-points) to 30 s (78 k-points) on 4 vCPUs (AMD EPYC), summing to 2.0 min.", "r²SCAN single point with band energies (108 atoms, 6 k-points, bands at 11 k-points, cell with vacuum): 4.0 min on 16 vCPUs (AMD EPYC).", "r²SCAN single point with band energies, 2 runs (12 atoms, bands at 1 k-point): 9 s (25 k-points) and 10 s (49 k-points) on 4 vCPUs (AMD EPYC).", "HSE06 single point, 2 runs: 25 s (12 atoms, 49 k-points) and 2.8 min (72 atoms, 2 k-points, cell with vacuum) on 16 vCPUs (AMD EPYC).", "Together these used 34 vCPU-hours.", "These runs were for 8 cuts of its faces together."]}}